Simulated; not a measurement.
{"formula": "CuAlS2", "space_group": "I-42d", "property": "a first look at the mean thermal expansion and, from orthorhombic up, each axis's", "method": {"name": "quasi-harmonic phonons in a learned potential, starting from the crystal as relaxed in r²SCAN", "program": "the learned potential PET-OMAD", "settings": {"potential": "PET-OMAD"}, "run_in": "PET-OMAD", "by_quantity": ["bulk modulus: PET-OMAD, Reuss's bound at 300 K, on a structure that the potential relaxed and DFT didn't", "Grüneisen parameter: PET-OMAD, quasi-harmonic to first order, on a structure that the potential relaxed and DFT didn't, at 300 K", "heat capacity: PET-OMAD, quasi-harmonic to first order, at constant pressure, on a structure that the potential relaxed and DFT didn't, at 300 K", "linear thermal expansion: PET-OMAD, quasi-harmonic to first order, on a structure that the potential relaxed and DFT didn't, at 300 K; a mean over directions", "mean linear thermal expansion: PET-OMAD, quasi-harmonic to first order, on a structure that the potential relaxed and DFT didn't; a mean over directions"], "in_general": "The potential, not DFT, relaxes the crystal, whose phonons are calculated with it pulled and pushed. Grüneisen's relation gives the expansion, at the volume of 0 K. A potential's phonons can change erratically with strain. Which axis expands most is often wrong. The potential gives the forces and stresses. Our own scripts relax the crystal and take its compliance and force constants by finite differences, phonopy interpolates those, and the scripts sum over the modes.", "caveats": ["In our test PET-OMAD ranked the axes rightly for only 11 of 22 crystals. It leaves out electrons, spins, defects, melting and other changes of phase, and any anharmonicity beyond the modes' shift with strain.", "This first-order formula was chosen here over the full quasi-harmonic one because it matched measured expansions better, and this crystal may have been among those compared."]}, "caution": "Some of these results are doubtful; see the notes after them.", "structure": {"cell": {"a": 5.294, "c": 10.478}, "sites": [["Cu", "4a", 0, 0, 0], ["Al", "4b", 0, 0, 0.5], ["S", "8d", 0.2568, 0.25, 0.125]], "relaxed_in": "r²SCAN", "starting_structure": "a measured one from the Crystallography Open Database"}, "values": {"mean_linear_thermal_expansion_at_300_K_by_a_learned_potential_in_10⁻⁶/K": 7.8, "mean_linear_thermal_expansion_from_300_to_1000_K_by_a_learned_potential_in_10⁻⁶/K": 8.9, "mean_Grüneisen_parameter_at_300_K_by_a_learned_potential": 1.03, "thermal_pressure_coefficient_at_300_K_by_a_learned_potential_in_MPa/K": 2.05, "Reuss_bulk_modulus_at_300_K_by_a_learned_potential_in_GPa": "87.5 (and 87.2 at 0 K without vibrations)", "heat_capacity_at_constant_pressure_at_300_K_by_a_learned_potential_in_J/(K·mol_of_atoms)": 21.9, "thermal_expansion_along_a_at_300_K_by_a_learned_potential_in_10⁻⁶/K": 4.2, "thermal_expansion_along_b_at_300_K_by_a_learned_potential_in_10⁻⁶/K": 4.2, "thermal_expansion_along_c_at_300_K_by_a_learned_potential_in_10⁻⁶/K": 15.1}, "notes_on_the_results": {"notes": ["Thermal expansion, quasi-harmonic to first order, in the learned potential PET-OMAD, which learned PBEsol. The potential itself relaxed the crystal, to 18.05 Å³ per atom, and every value here is for that structure, which DFT didn't relax. The phonons are on a dense mesh, with the crystal pulled and pushed a little. The axes are those of its cell in I-42d, with a = 5.26 and c = 10.43 Å. The values along them are very unsure: the length of our pulls alone can part two equivalent directions by 10 × 10⁻⁶/K, as it did when hcp Zr was treated as orthorhombic. In our test PET-OMAD ranked the axes rightly for only 11 of 22 crystals. It leaves out electrons, spins, defects, melting and other changes of phase, and any anharmonicity beyond the modes' shift with strain.", "At 300 K the mean linear coefficient is 7.8 × 10⁻⁶/K: 4.2 across c and 15.1 along c. The mean coefficient is 2.5 at 100 K, 6.3 at 200 K, 8.5 at 400 K, 8.8 at 500 K, 9.1 at 700 K and 9.3 at 1000 K, and averages 8.9 from 300 to 1000 K. The modes and the stiffness are kept as at 0 K, so a real crystal's coefficient usually rises further when hot.", "At 300 K the coefficient is the mean Grüneisen parameter, 1.03, times the heat capacity, 1.99 J/(K cm³), over three times the bulk modulus, 87.4 GPa by Reuss's bound, all at the volume that zero-point motion gives at 0 K. The first two multiply to the thermal pressure coefficient, by which the pressure rises at fixed volume: 2.05 MPa/K.", "The lowest third of the modes, at 92 cm⁻¹ on average and with 58% of their kinetic energy on Cu, have a Grüneisen parameter of 0.00, and add 0.0 × 10⁻⁶/K to the mean coefficient. For the middle third (237 cm⁻¹, 66% on S) those are 1.82 and 4.7, and for the highest (405 cm⁻¹, 57% on S) 1.45 and 3.1.", "If the cell were held, the thermal pressure would grow by 1.90 across c and 2.37 along c, in MPa/K. The compliances that turn that into strain, at the volume of 0 K, are S₁₁ + S₁₂ = 11.2, S₁₃ = −7.19 and S₃₃ = 17.9 per TPa.", "Zero-point motion changes the static crystal's volume by +0.65%, and warming to 300 K by a further +0.37%. That takes the bulk modulus from the static crystal's 87.2 GPa to 87.5. The heat capacity at 300 K is 21.7 J/(K·mol of atoms) at constant volume, and 21.9 at constant pressure."], "on_the_method": {"caveats": ["The phonons are on a dense mesh, with the crystal pulled and pushed a little. The axes are those of its cell in I-42d, with a = 5.26 and c = 10.43 Å. The values along them are very unsure: the length of our pulls alone can part two equivalent directions by 10 × 10⁻⁶/K, as it did when hcp Zr was treated as orthorhombic."]}}, "run_times": {"this_calculation": ["The learned potential PET-OMAD, relaxation (8 atoms): 10 s on 4 vCPUs (AMD EPYC).", "The learned potential PET-OMAD, relaxation, and quasi-harmonic phonons in supercells (8-atom unit cell): 1.7 min on 4 vCPUs (AMD EPYC).", "Together these used 7.3 vCPU-minutes."]}}